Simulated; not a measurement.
{"formula": "Ba5In4Sb6", "space_group": "Pmmn", "property": "band gap", "method": {"name": "HSE06, without phonons or spin–orbit coupling, but for the values that name the coupling", "program": "dft", "known_error": "In our tests on 27 semiconductors to which it gave under 1 eV, HSE06 missed the measured gap by 0.2 eV on average."}, "notes": ["The change that spin–orbit coupling makes to the gap is from HSE06 made self-consistent with it.", "In our tests on 16 gaps under 4 eV, HSE06 with the coupling was 0.2 eV narrower than measured on average, and it can be 1 eV narrower in an ionic crystal.", "Coordinates of k are in the reciprocal axes of the conventional cell."], "structure": {"origin_choice": 2, "cell": {"a": 14.35, "b": 18.44, "c": 8.311}, "sites": [["Ba", "2a", 0.25, 0.25, 0.0721], ["Ba", "2b", 0.25, 0.75, 0.7067], ["Ba", "4e", 0.25, 0.0022, 0.7392], ["Ba", "4f", 0.6004, 0.25, 0.736], ["Ba", "8g", 0.0867, 0.5007, 0.2401], ["In", "8g", 0.0654, 0.6691, 0.8982], ["In", "8g", 0.0954, 0.1722, 0.5667], ["Sb", "4e", 0.25, 0.1167, 0.398], ["Sb", "4e", 0.25, 0.6256, 0.0561], ["Sb", "8g", 0.0782, 0.6172, 0.5766], ["Sb", "8g", 0.0855, 0.1206, 0.9057]], "relaxed_in": "r²SCAN+rVV10", "starting_structure": "a measured one from the Crystallography Open Database"}, "values": {"band_gap_eV": 0.74, "gap_type": "indirect, but nearly direct", "valence_top_at": "Γ", "conduction_bottom_at": "zone-boundary point k = (0.5, 0, 0.5)", "least_direct_gap_eV": 0.76, "least_direct_gap_at": "Γ", "band_gap_with_spin_orbit_eV": 0.67, "least_direct_gap_with_spin_orbit_eV": 0.69}, "ground_state": {"method": "r²SCAN+rVV10", "program": "dft", "energy_above_hull_meV_per_atom": 0, "band_gap_eV": 0.56, "band_gap_with_spin_orbit_eV": 0.5, "magnetic_order": "none"}, "run_times": {"this_property": ["HSE06 single point with band energies (60 atoms, 2 k-points, bands at 1 k-point): 28 s on 32 vCPUs (AMD EPYC).", "HSE06 single point (60 atoms, 2 k-points): 44 s on 32 vCPUs (AMD EPYC).", "HSE06+SOC single point (60 atoms, 2 k-points): 4.4 min on 32 vCPUs (Intel Xeon).", "Together these used 3.0 vCPU-hours."]}}